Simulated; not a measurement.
{"formula": "Ti4NbSiSb2", "space_group": "I4/mcm", "property": "relaxed structure and formation energy", "method": {"name": "r²SCAN", "program": "dft", "known_error": "On compounds other than oxides and halides in our tests, it missed measured formation enthalpies by 0.06 eV per atom and volumes by 1.6% on average. Its competing phases and elements may have used any of our builds. Put on one zero, their energies agreed within 0.13 meV per atom in nine of ten, but about one magnetic run in fifty ended in another state."}, "notes": ["A learned potential took the relaxation's first steps, and DFT finished it. No distortion of lower symmetry was looked for, except any that an order of spins or orbitals brings, so the crystal may be unstable against one.", "The values with spin–orbit coupling rest on a further run, with no atom moved. All the others leave it out.", "The hull is built from a list of measured and predicted phases of these elements, in the same method. Most of those were relaxed by a learned potential and then loosely by DFT, which in a few left the potential's cell as it was.", "In our tests the cohesive energies of 22 transition metals missed by 0.4 eV per atom on average, and a compound carries its elements' errors in proportion.", "The states at the Fermi level are averaged over about 0.1 eV.", "Our list of phases has no other structure of this formula, so none was compared."], "values": {"formation_energy_eV_per_atom": -0.638, "energy_above_hull_meV_per_atom": 24, "cohesive_energy_eV_per_atom": 5.0, "band_gap_eV": 0.0, "states_at_fermi_level_per_eV_per_atom": 0.77, "unenhanced_sommerfeld_coefficient_mJ_per_K2_per_mol_of_atoms": 1.81, "density_g_per_cm3": 6.59, "volume_Å3_per_atom": 17.51, "magnetic_order": "none", "formation_energy_with_spin_orbit_eV_per_atom": -0.637, "band_gap_with_spin_orbit_eV": 0.0, "states_at_fermi_level_with_spin_orbit_per_eV_per_atom": 0.76, "dimensions_of_bonding": 3, "is_polar": false, "nearest_neighbours_Å": {"Nb–Nb": 2.59, "Si–Si": 2.59, "Ti–Si": 2.65, "Ti–Sb": 2.75}, "neighbours": {"Ti": "2 Si at 2.65 Å, 4 Sb (1 at 2.75, 1 at 2.78 and 2 at 3.06 Å), 7 Ti at 2.97 to 3.32 Å and 2 Nb at 3.35 Å", "Nb": "2 Nb at 2.59 Å, 4 Sb at 2.80 Å and 8 Ti at 3.35 Å", "Si": "2 Si at 2.59 Å and 8 Ti at 2.65 Å", "Sb": "8 Ti (2 at 2.75, 2 at 2.78 and 4 at 3.06 Å) and 2 Nb at 2.80 Å"}, "shortest_distances_of_other_pairs_Å": {"Sb–Sb": 3.52}, "lowest_mixture_of_other_formulas": [{"formula": "Ti5SiSb2", "space_group": "I4/mcm", "share_of_atoms": 0.7, "formation_energy_eV_per_atom": -0.698, "structure_is_from": "the Materials Project"}, {"formula": "Nb3Sb", "space_group": "Pm-3n", "share_of_atoms": 0.1, "formation_energy_eV_per_atom": -0.364, "structure_is_from": "the Materials Project"}, {"formula": "TiSb", "space_group": "P6_3/mmc", "share_of_atoms": 0.1, "formation_energy_eV_per_atom": -0.567, "structure_is_from": "the Materials Project"}, {"formula": "TiNb4Si3", "space_group": "I4/mcm", "share_of_atoms": 0.1, "formation_energy_eV_per_atom": -0.801, "structure_is_from": "our own calculations"}], "energy_above_that_mixture_meV_per_atom": 24}, "structure": {"cell": {"a": 10.398, "c": 5.182}, "sites": [["Ti", "16k", 0.0694, 0.2107, 0], ["Nb", "4b", 0, 0.5, 0.25], ["Si", "4a", 0, 0, 0.25], ["Sb", "8h", 0.1691, 0.6691, 0]], "relaxed_in": "r²SCAN", "before_relaxation": {"source": "a calculated one, made by putting other elements into a structure from the Materials Project or the Crystallography Open Database and relaxing it with the learned potential PET-OMat", "space_group": "I4/mcm", "cell": {"a": 10.469, "c": 5.19}, "sites": [["Ti", "16k", 0.0699, 0.209, 0], ["Nb", "4b", 0, 0.5, 0.25], ["Si", "4a", 0, 0, 0.25], ["Sb", "8h", 0.1689, 0.6689, 0]]}}, "notes_on_the_results": {"notes": ["The formation energy is relative to ω-Ti (lower in r²SCAN than its usual form), bcc Nb, diamond Si and rhombohedral Sb.", "No lower state came from starting with parallel or opposed spins."]}, "run_times": {"relaxation_and_ground_state": ["The learned potential PET-MAD, first guess at the structure, which DFT may not use (16 atoms): 20 s on 4 vCPUs (AMD EPYC).", "r²SCAN single point, 2 runs (16 atoms, spin-polarised): 11 s (160 k-points, light settings) and 14 s (45 k-points) on 16 vCPUs.", "r²SCAN single point, 9 runs: from 8 s (16 atoms, 160 k-points, light settings) to 3.0 min (32 atoms, 80 k-points, spin-polarised, light settings) on 4 vCPUs, summing to 7.2 min.", "r²SCAN relaxation (16 atoms, 160 k-points, 5 steps): 37 s on 4 vCPUs (Intel Xeon 6975P-C).", "r²SCAN single point with band energies (16 atoms, 160 k-points, bands at 129 k-points): 25 s on 4 vCPUs (AMD EPYC 9R45).", "r²SCAN single point with density of states (16 atoms, 81 k-points, 648-point k-mesh for the density of states): 31 s on 4 vCPUs (Intel Xeon Platinum 8488C).", "r²SCAN+SOC single point with density of states (16 atoms, 81 k-points, 648-point k-mesh for the density of states): 64 s on 4 vCPUs (Intel Xeon 6975P-C).", "Together these used 47 vCPU-minutes."]}}